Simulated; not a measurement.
{"formula": "FePdPt", "space_group": "C2/c", "property": "plasma frequency and Fermi velocity", "method": {"name": "r²SCAN", "program": "The DFT code and BoltzTraP2 26.3.1", "known_error": "In our tests on 28 metals, its plasma frequencies missed the measured ones by 13% in the median and were mostly too high, most of all in the magnets Fe and FeSn, at 1.7 and 2.6 times the measured."}, "notes": ["BoltzTraP2 interpolated the bands from 1910 irreducible k-points. The sums over the Fermi surface are at 300 K, without spin–orbit coupling. The plasma frequency is Drude's, unscreened. All electrons are taken to have one mean free path λ, which isn't calculated. Correlations that make electrons heavier are left out.", "These are the figures of the magnetic order that is given, and can change much with that order.", "The remaining notes are on the crystal's structure and ground state.", "r²SCAN puts the magnetic metals Cr, Fe and Co too low in energy beside many of their compounds, so one that has been made can seem unstable, most of all where that element is among its competing phases.", "r²SCAN can give a metal moments that are too large, or that the real one lacks, and can choose the wrong order."], "structure": {"cell": {"a": 4.752, "b": 8.11, "c": 4.797, "beta": 111.61}, "sites": [["Fe", "4e", 0, 0.0948, 0.25], ["Pd", "4e", 0, 0.7614, 0.25], ["Pt", "4e", 0, 0.4233, 0.25]], "relaxed_in": "r²SCAN", "starting_structure": "a calculated one from the Alexandria database"}, "values": {"plasma_frequency_eV": 5.01, "rms_fermi_velocity_1e5_m_per_s": 5.15, "resistivity_times_mean_free_path_1e-16_ohm_m2": 12.3, "lowest_plasma_frequency_eV": 4.75, "highest_plasma_frequency_eV": 5.16, "resistivity_times_mean_free_path_along_best_axis_1e-16_ohm_m2": 11.0, "resistivity_times_mean_free_path_along_worst_axis_1e-16_ohm_m2": 13.9, "spin_polarisation_of_current_percent": 50}, "ground_state": {"method": "r²SCAN", "program": "dft", "energy_above_hull_meV_per_atom": 31, "magnetic_order": "ferromagnetic"}, "notes_on_the_results": {"notes": ["The plasma frequency is 5.16 eV at 18° from a, 5.12 along b and 4.75 at 18° from the normal to the ab plane, with a root mean square of 5.01.", "The resistivity times λ is 11.0 × 10⁻¹⁶ Ω m² at 13° from c, 12.5 at 13° from the normal to the bc plane and 13.9 along b, with a harmonic mean of 12.3.", "The mean plasma frequency is 4.33 eV for the majority spin and 2.51 eV for the minority spin, which add in squares. In these sums the two spins have 0.14 and 0.38 states per eV and atom, with root-mean-square velocities of 8.68 and 3.01 × 10⁵ m/s. With one relaxation time, the current's spin polarisation is 50%, in favour of the majority spin."]}, "run_times": {"this_property": ["r²SCAN single point with band energies, 9 runs (6 atoms, 972 k-points, spin-polarised): from 20 s (bands at 251 k-points) to 25 s (bands at 320 k-points) on 16 vCPUs (AMD EPYC), summing to 3.3 min.", "BoltzTraP2, band interpolation and Boltzmann transport, 3 runs (6 atoms, 11 bands): from 33 s (654 irreducible k-points) to 41 s (1,910 irreducible k-points) on 4 vCPUs (Intel Xeon), summing to 1.9 min.", "Together these used 60 vCPU-minutes."]}}